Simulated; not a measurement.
{"formula": "Eu5(PO4)3Cl", "space_group": "P6_3/m", "property": "orbital make-up of the electronic states", "method": {"name": "r²SCAN, with Löwdin's projections of the states", "program": "our DFT code", "known_error": "In our tests on 61 crystals, our DFT code and VASP agreed within 0.05 eV on a centre and 1 point on a share nine times in ten, but another choice of orbitals often changes a share by 10 to 60% of itself, and typically moves a centre by 0.1 eV, or by 0.3 for an early metal's d and 0.7 for a metal's p."}, "notes": ["Our DFT code projects the states on free atoms' orbitals, made orthogonal by Löwdin's method, and our own script averages over energy, so counts and shares are approximate.", "A shell's centre is the mean energy of the middle 80% of its filled states, over all its element's atoms, and its marks are the means around their 10% and 90% points. Its count includes its share of the bonds, so a formally empty shell has one too.", "Energies are from the valence-band top, and states are counted down to −12 eV. A shell may have gaps between its marks, so its centre is a mean and needn't be a level. Weight in a distant band can pull a mark far out, and the centre too.", "The shares of the highest filled and the lowest empty state are means over any states that are degenerate with them. Those within 0.3 eV can differ, since a flatter band nearby can outweigh that state.", "The d shell of Eu is wide enough to take in part of the neighbours' states, so its weight in the filled states can be too high.", "These states are calculated without spin–orbit coupling, which would split Eu 4f.", "The remaining notes are on the crystal's structure and ground state.", "r²SCAN can make the volume of a compound of divalent Eu 5% too small.", "r²SCAN puts europium's filled 4f states too high, so the real gap may be much wider than r²SCAN's.", "r²SCAN can choose the wrong magnetic order, or give one to a crystal that really has none."], "caution": "Some of these results are doubtful; see the notes after them.", "values": {"filled_shells": {"Eu 5d": {"electrons_per_atom": 0.8, "centre_eV": -7.3, "lower_mark_eV": -10.0, "upper_mark_eV": -4.4}, "Eu 4f": {"electrons_per_atom": 7.0, "centre_eV": -0.19, "lower_mark_eV": -0.3, "upper_mark_eV": -0.1}, "P 3p": {"electrons_per_atom": 1.1, "centre_eV": -9.4, "lower_mark_eV": -9.8, "upper_mark_eV": -8.2}, "O 2p": {"electrons_per_atom": 4.9, "centre_eV": -7.05, "lower_mark_eV": -10.0, "upper_mark_eV": -5.2}, "Cl 3p": {"electrons_per_atom": 5.4, "centre_eV": -6.62, "lower_mark_eV": -7.5, "upper_mark_eV": -5.6}}, "shares_within_0.3_eV_of_the_valence_band_top_percent": {"Eu 4f": 99, "Eu 5d": 1}, "shares_within_0.3_eV_of_the_conduction_band_bottom_percent": {"Eu 5d": 25, "Eu 4f": 4, "O 2p": 3, "P 3p": 1, "the rest": 67}, "shares_of_the_highest_filled_state_percent": {"Eu 4f": 99, "O 2p": 1}, "shares_of_the_lowest_empty_state_percent": {"Eu 5d": 13, "Eu 4f": 5, "O 2p": 1, "P 3p": 1, "the rest": 80}, "other_spins_edge_below_the_valence_band_top_eV": 4.84, "other_spins_edge_above_the_conduction_band_bottom_eV": 0.45, "top_and_bottom_have_opposite_spins": false}, "structure": {"cell": {"a": 9.867, "c": 7.157}, "sites": [["Eu", "4f", "1/3", "2/3", 0.0021], ["Eu", "6h", 0.0085, 0.2548, 0.25], ["P", "6h", 0.4079, 0.3721, 0.25], ["O", "6h", 0.1436, 0.6646, 0.25], ["O", "6h", 0.5303, 0.1194, 0.25], ["O", "12i", 0.0921, 0.3586, 0.5754], ["Cl", "2b", 0, 0, 0]], "relaxed_in": "r²SCAN", "starting_structure": "a calculated one from the Materials Project"}, "ground_state": {"method": "r²SCAN", "program": "our DFT code", "energy_above_hull_meV_per_atom": 0, "magnetic_order": "ferromagnetic"}, "notes_on_the_results": {"notes": ["What a shell has below the lowest energy that is counted, as in the 2s bands of N, O and F, is left out, so its count can be short. That limit may run through a band here, so the marks and centres of O 2p may depend on it.", "The rest of the states lies in shells that aren't named, such as most elements' outer s, or in no orbital, as between the atoms. At the conduction-band bottom it is so large that the named shells are a poor description. Most metals' empty p shells aren't projected on, so their neighbours' counts and shares take in part of that weight."]}, "run_times": {"this_property": ["Our DFT code, r²SCAN single point with density of states (42 atoms, 4×4×4 k-mesh, 392-point k-mesh for the density of states, spin-polarised): 3.0 min on 16 vCPUs (AMD EPYC)."]}}